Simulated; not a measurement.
{"formula": "Cu3GaCr8Se16", "space_group": "R3m", "property": "relaxed structure and formation energy", "method": {"name": "r²SCAN", "program": "dft", "known_error": "On magnetic metals in our tests, it missed measured formation enthalpies by 0.08 eV per atom and volumes by 2% on average. Its competing phases and elements may have used any of our builds. Put on one zero, their energies agreed within 0.13 meV per atom in nine of ten, but about one magnetic run in fifty ended in another state."}, "notes": ["A learned potential took the relaxation's first steps, and DFT finished it. No distortion of lower symmetry was looked for, except any that an order of spins or orbitals brings, so the crystal may be unstable against one.", "The hull is built from a list of measured and predicted phases of these elements, in the same method. Most of those were relaxed by a learned potential and then loosely by DFT, which in a few left the potential's cell as it was.", "In our tests the cohesive energies of 22 transition metals missed by 0.4 eV per atom on average, and a compound carries its elements' errors in proportion.", "The states at the Fermi level are averaged over about 0.1 eV.", "A label such as Cu1 counts that element's sites, in the structure's order.", "Our list of phases has no other structure of this formula, so none was compared.", "Without a U, r²SCAN can turn an insulating sulfide or selenide with moments into a metal, as r²SCAN did GaV₄S₈ in our tests, though most such metals had no gap in HSE06 either.", "r²SCAN can give a metal moments that are too large, or that the real one lacks, and can choose the wrong order."], "structure": {"cell": {"a": 7.384, "c": 36.103}, "sites": [["Cu", "3a", 0, 0, 0], ["Cu", "3a", 0, 0, 0.1251], ["Cu", "3a", 0, 0, 0.5003], ["Ga", "3a", 0, 0, 0.625], ["Cr", "3a", 0, 0, 0.3151], ["Cr", "3a", 0, 0, 0.8116], ["Cr", "9b", 0.1632, 0.8368, 0.8944], ["Cr", "9b", 0.1645, 0.8355, 0.3967], ["Se", "3a", 0, 0, 0.1914], ["Se", "3a", 0, 0, 0.4344], ["Se", "3a", 0, 0, 0.6922], ["Se", "3a", 0, 0, 0.9334], ["Se", "9b", 0.1545, 0.8455, 0.2693], ["Se", "9b", 0.1574, 0.8426, 0.7695], ["Se", "9b", 0.1761, 0.8239, 0.0227], ["Se", "9b", 0.1768, 0.8232, 0.5213]], "relaxed_in": "r²SCAN", "before_relaxation": {"source": "a guess, made by putting other elements into another crystal's structure, and relaxing or resizing it with learned potentials", "space_group": "R3m", "cell": {"a": 7.401, "c": 36.146}, "sites": [["Cu", "3a", 0, 0, 0], ["Cu", "3a", 0, 0, 0.1252], ["Cu", "3a", 0, 0, 0.5009], ["Ga", "3a", 0, 0, 0.6255], ["Cr", "3a", 0, 0, 0.3155], ["Cr", "3a", 0, 0, 0.8118], ["Cr", "9b", 0.163, 0.837, 0.8949], ["Cr", "9b", 0.1647, 0.8353, 0.3967], ["Se", "3a", 0, 0, 0.1919], ["Se", "3a", 0, 0, 0.4345], ["Se", "3a", 0, 0, 0.6922], ["Se", "3a", 0, 0, 0.9337], ["Se", "9b", 0.155, 0.845, 0.2697], ["Se", "9b", 0.1571, 0.8429, 0.7697], ["Se", "9b", 0.1761, 0.8239, 0.023], ["Se", "9b", 0.1773, 0.8227, 0.5216]]}}, "values": {"formation_energy_eV_per_atom": -0.748, "energy_above_hull_meV_per_atom": 2, "cohesive_energy_eV_per_atom": 3.71, "band_gap_eV": 0.0, "states_at_fermi_level_per_eV_per_atom": 0.31, "unenhanced_sommerfeld_coefficient_mJ_per_K2_per_mol_of_atoms": 0.73, "density_g_per_cm3": 5.67, "volume_Å3_per_atom": 20.29, "magnetic_order": "ferromagnetic", "kind_of_order_is_decided_in_this_method": true, "net_moment_μB_per_formula_unit": 22.38, "dimensions_of_bonding": 3, "is_polar": true, "nearest_neighbours_Å": {"Cu–Se": 2.38, "Ga–Se": 2.43, "Cr–Se": 2.5}, "neighbours": {"Cu1, Cu2 and Cu3": "4 Se at 2.38 to 2.40 Å [CuSe₄ tetrahedron]", "Ga": "4 Se at 2.43 Å [GaSe₄ tetrahedron]", "Cr1, Cr2, Cr3 and Cr4": "6 Se at 2.50 to 2.58 Å [CrSe₆ octahedron, angles 83 to 94°]", "Se1, Se2, Se4, Se6, Se7 and Se8": "1 Cu at 2.38 to 2.40 Å and 3 Cr at 2.50 to 2.54 Å", "Se3 and Se5": "1 Ga at 2.43 Å and 3 Cr at 2.55 to 2.58 Å"}, "shortest_distances_of_other_pairs_Å": {"Cr–Cr": 3.62}, "lowest_mixture_of_other_formulas": [{"formula": "CuCr2Se4", "space_group": "Fd-3m", "share_of_atoms": 0.5, "formation_energy_eV_per_atom": -0.709, "structure_is_from": "the Materials Project"}, {"formula": "CuGaCr4Se8", "space_group": "F-43m", "share_of_atoms": 0.5, "formation_energy_eV_per_atom": -0.79, "structure_is_from": "the Materials Project"}], "energy_above_that_mixture_meV_per_atom": 2}, "notes_on_the_results": {"notes": ["Through its 4 Se, each Cu shares corners with 12 Cr. Through its 4 Se, Ga shares corners with 12 Cr. Through its 6 Se, each Cr shares edges with 6 Cr, and corners with 3 to 6 Cu and 0 to 3 Ga.", "The formation energy is relative to fcc Cu, α-Ga, antiferromagnetic bcc Cr and trigonal Se.", "The relaxed crystal is itself among the listed phases, one built by analogy with a form of Cu₃ZnCr₈Se₁₆."]}, "run_times": {"relaxation_and_ground_state": ["The learned potential PET-OMat, first guess at the structure, which DFT may not use (28 atoms): 8 s on 4 vCPUs (AMD EPYC).", "r²SCAN single point (28 atoms, 25 k-points, spin-polarised): 57 s on 4 vCPUs (AMD EPYC).", "r²SCAN single point, 25 runs: from 15 s (28 atoms, 108 k-points, light settings) to 3.9 min (56 atoms, 54 k-points, spin-polarised, light settings) on 16 vCPUs (AMD EPYC), summing to 25 min.", "r²SCAN relaxation, 3 runs (28 atoms, spin-polarised): from 51 s (64 k-points, 5 steps) to 83 s (108 k-points, 6 steps) on 16 vCPUs (AMD EPYC), summing to 3.3 min.", "r²SCAN single point with band energies, 2 runs (28 atoms, 196 k-points, spin-polarised): 74 s (bands at 3 k-points) and 1.7 min (bands at 48 k-points) on 16 vCPUs (AMD EPYC).", "Together these used 8.4 vCPU-hours."]}}